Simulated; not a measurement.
{"series": "Mo((CH3)3CN)*, on the clean faces of conductors", "what_changes": "the face", "about": "These values are gathered from the members' own records, and the series may have further members that aren't given here. A pair of members is compared in the methods that have both. The methods disagree on it if two put it in opposite orders, each by more than any stated margin, and it's otherwise too close to tell if one is within that margin. Signs are counted likewise. A percentage is null where the mean size is within the margin. Agreement between methods doesn't show that they're right.", "quantities": [{"quantity": "the energy of Mo(solid) + 4 CH4(g) + NH3(g) → Mo((CH3)3CN)* + 5 H2(g), in eV", "methods_and_checks": ["Plane-wave PAW DFT. rev-vdW-DF2 made the structures and vibrations, from starts that learned potentials proposed, and r²SCAN+rVV10, optB88-vdW and RPBE are single points on those structures. optB88-vdW is close kin to rev-vdW-DF2, so their agreement shows little, and RPBE has no dispersion, so it binds large fragments too weakly. A star marks what is adsorbed. Each fragment is alone in its cell on a clean face, where a film that grows is crowded and rough. Energies are electronic, with no zero-point energy unless they say so. Against 9 binding energies of H, O and small molecules on Ru, Rh and Ir, derived from measurements, the mean absolute error was 0.33 eV (29% of the mean size) in rev-vdW-DF2, 0.49 (43%) in r²SCAN+rVV10, 0.33 (29%) in optB88-vdW and 0.29 (25%) in RPBE. In rev-vdW-DF2, all of them were too strong. RPBE's error is mostly that of NH₃ and two alkanes, which it binds too weakly or not at all. In rev-vdW-DF2, 7 differences between them of over 0.2 eV (0.61 on average) were 25% off, and 100% had the right sign. So rev-vdW-DF2 missed our pass mark (0.2 eV and 25%, with differences under 50% off and 85% right in sign). Trends between faces are barely tested. No measured case had a halogen, a precursor or a large ligand, or was on Mo or a compound. In all 26 whole reactions that were checked against tabulated enthalpies (of metal halides, carbonyls and RuO₄), all four methods put the way from the gaseous precursor to the film too far uphill, by a mean 1.6 to 1.9 eV a molecule (47% to 57% of the mean size). Their spread doesn't show this error, and how it's shared among the steps is unknown."], "members": [{"member": "Mo(110)", "note": "It has a ligand that touches its Mo only by another atom than the usual N, which is 3.47 Å away. It is 0.47 eV higher in rev-vdW-DF2 in the lowest pose found with no bond past the usual limit.", "rev-vdW-DF2": 1.9, "r²SCAN+rVV10": 2.15, "optB88-vdW": 1.74, "RPBE": 3.74}, {"member": "Mo(111)", "rev-vdW-DF2": 1.35, "r²SCAN+rVV10": 1.52, "optB88-vdW": 1.28, "RPBE": 3.15}, {"member": "Mo(321)", "rev-vdW-DF2": 1.25, "r²SCAN+rVV10": 1.46, "optB88-vdW": 1.15, "RPBE": 2.87}, {"member": "Mo₃Si(110)", "rev-vdW-DF2": 2.57, "r²SCAN+rVV10": 2.9, "optB88-vdW": 2.5, "RPBE": 4.25}, {"member": "Mo₅Si₃(110)", "rev-vdW-DF2": 2.66, "r²SCAN+rVV10": 2.97, "optB88-vdW": 2.55, "RPBE": 4.42}, {"member": "hexagonal MoSi₂(10-11)", "rev-vdW-DF2": 2.25, "r²SCAN+rVV10": 2.34, "optB88-vdW": 2.15, "RPBE": 3.86}, {"member": "tetragonal MoSi₂(110)", "rev-vdW-DF2": 3.29, "r²SCAN+rVV10": 3.71, "optB88-vdW": 3.14, "RPBE": 4.89}, {"member": "tetragonal MoSi₂(112)", "rev-vdW-DF2": 2.14, "r²SCAN+rVV10": 2.38, "optB88-vdW": 2.04, "RPBE": 3.44}, {"member": "β-Mo₂N(001)", "note": "It had the program's warning on its electronic state: density in vacuum.", "rev-vdW-DF2": 3.07, "r²SCAN+rVV10": 3.46, "optB88-vdW": 2.9, "RPBE": 4.92}], "agreement": {"margin": 0.05, "all methods but RPBE": {"on_each_member's_sign": {"agree": 9, "disagree": 0}, "on_each_pair's_order": {"agree": 34, "disagree": 0, "too_close_to_tell": 2}}, "all methods": {"on_each_member's_sign": {"agree": 9, "disagree": 0}, "on_each_pair's_order": {"agree": 32, "disagree": 1, "too_close_to_tell": 3}}, "r²SCAN+rVV10 against rev-vdW-DF2": {"on_each_member's_sign": {"agree": 9, "disagree": 0}, "on_each_pair's_order": {"agree": 35, "disagree": 0, "too_close_to_tell": 1}, "mean_difference": 0.268, "mean_absolute_difference_as_percent_of_the_mean_size": 11.8, "mean_absolute_difference_in_changes_between_members_as_percent_of_their_mean_size": 15.0}, "optB88-vdW against rev-vdW-DF2": {"on_each_member's_sign": {"agree": 9, "disagree": 0}, "on_each_pair's_order": {"agree": 35, "disagree": 0, "too_close_to_tell": 1}, "mean_difference": -0.114, "mean_absolute_difference_as_percent_of_the_mean_size": 5.0, "mean_absolute_difference_in_changes_between_members_as_percent_of_their_mean_size": 5.1}, "RPBE against rev-vdW-DF2": {"on_each_member's_sign": {"agree": 9, "disagree": 0}, "on_each_pair's_order": {"agree": 34, "disagree": 1, "too_close_to_tell": 1}, "mean_difference": 1.67, "mean_absolute_difference_as_percent_of_the_mean_size": 73.5, "mean_absolute_difference_in_changes_between_members_as_percent_of_their_mean_size": 22.5}}}]}